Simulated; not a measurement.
{"material": "AlN with P on 8.33% of the anion sites, stress-free", "series": ["AlN with n P on anion sites, in a cell of 48 formula units, stress-free: the number n changes", "Wurtzites with 4 P on anion sites, in a cell of 48 formula units, stress-free: the host changes"], "method": "Plane-wave PAW DFT in our DFT code, with static nuclei, in a neutral periodic cell of 48 formula units, Al48P4N44. Structures were searched with the learned potential PET-MAD, which also proposed the steps, and relaxed on r²SCAN+rVV10's forces at the k-point (¼, ¼, ¼). Values in r²SCAN, PBEsol and LDA are each relaxed again in that functional, on its own lattice, and HSE06's are single points on the r²SCAN+rVV10 structures. Energies, gaps and charges are taken on four k-points that include Γ, after a search for lower electronic states, which also tries spin in the main method, and in the others if the gap is narrow. A gap is between the last filled and the first empty level there, a defect's included. The smooth cutoff is centred at 570 eV, or 510 eV in HSE06. The cell's size and c/a are free, and it keeps its hexagonal or cubic shape. Coordinations are Hoppe's effective ones, with their weighted bond lengths. PET-MAD tried each compensating vacancy or guest anion on each site in turn, separately in each stress-free phase. The layered structure is the wurtzite's own cell, relaxed with each column's mean buckling held at zero, so it needn't be a minimum. Two cells' levels are lined up by the mean electrostatic potential at their N atoms. There is no vibrational, surface or interface energy.", "known_errors": ["The checks against measurements give mean differences, for r²SCAN+rVV10 unless another method is named. Our marks were set beforehand. A value's is in brackets, and changes between compositions or stresses have to be within 50% of their size, with 80% going the right way.", "The lattice constant a, against AlScN and GaScN films: 0.8% off on 13 values (mark 1%); the changes are 31% off; 9 of 9 go the right way. This met our marks.", "The ratio c/a, against AlScN, AlBN, GaScN and ZnMgO films: 0.9% off on 20 values (mark 1.5%); the changes are 33% off; 12 of 12 go the right way. This met our marks.", "The HSE06 gap, against AlScN, AlBN, AlYN and ZnMgO films: 12% off on 13 values (mark 10%); the changes are 39% off; 7 of 8 go the right way. This missed our marks.", "The dopant's share past which rock salt is lower than wurtzite, against where it first appears in films: 33% off on 4 values (mark 25%). This missed our marks. It's 49% against 35 to 40% in AlScN, 37% against 58% in ZnMgO, and 19% against 30% in AlCrN.", "Other dopants weren't checked, nor the effects of vacancies or strain.", "VASP's r²SCAN+rVV10 differs by 1% on 7 energies (of 339 meV per formula unit on average).", "In undoped crystals, on 33 energies (of 350 meV per formula unit on average), the differences from the RPA are 3% for r²SCAN+rVV10, 5% for r²SCAN, 9% for PBEsol, 6% for LDA and 4% for HSE06.", "A doped cell's stress-free phases are searched twice, the second time harder. So a lower form may remain.", "Another quasi-random arrangement of the dopants changed 36 energies between phases by 5% on average, and 27 meV per formula unit at most."], "energy_over_the_wurtzite_phase_meV_per_formula_unit": {"layered hexagonal (held flat)": {"r²SCAN+rVV10": 357.1, "r²SCAN": 365.0, "PBEsol": 316.6, "LDA": 320.6, "HSE06": 357.2, "methods_agree_on_the_sign": "yes"}, "rock salt": {"r²SCAN+rVV10": 445.7, "r²SCAN": 483.6, "PBEsol": 339.9, "LDA": 334.2, "HSE06": 436.5, "methods_agree_on_the_sign": "yes"}, "zinc blende": {"r²SCAN+rVV10": 44.8, "r²SCAN": 45.3, "PBEsol": 42.2, "LDA": 41.7, "HSE06": 47.8, "methods_agree_on_the_sign": "yes"}}, "lowest_of_these": {"r²SCAN+rVV10": "wurtzite", "r²SCAN": "wurtzite", "PBEsol": "wurtzite", "LDA": "wurtzite", "HSE06": "wurtzite"}, "changes": {"from": "AlN, stress-free", "the layered hexagonal (held flat) phase's energy over the wurtzite phase's, in meV per formula unit": {"r²SCAN+rVV10": 139.7, "r²SCAN": 137.6, "PBEsol": 131.9, "LDA": 139.4, "HSE06": 141.3, "methods_agree_on_the_sign": "yes"}, "the rock salt phase's energy over the wurtzite phase's, in meV per formula unit": {"r²SCAN+rVV10": 144.8, "r²SCAN": 141.4, "PBEsol": 131.2, "LDA": 140.2, "HSE06": 146.1, "methods_agree_on_the_sign": "yes"}, "the zinc blende phase's energy over the wurtzite phase's, in meV per formula unit": {"r²SCAN+rVV10": -3.1, "r²SCAN": -3.0, "PBEsol": -2.3, "LDA": -3.4, "HSE06": -4.5, "methods_agree_on_the_sign": "yes"}, "the wurtzite phase's gap, in eV": {"r²SCAN+rVV10": -0.88, "r²SCAN": -0.87, "PBEsol": -0.83, "LDA": -0.92, "HSE06": -1.01, "methods_agree_on_the_sign": "yes"}, "the wurtzite phase's last filled and first empty levels, in eV": {"HSE06": [0.85, -0.16]}}, "phases": {"wurtzite": {"search": "PET-MAD relaxed 251 starts, of which 251 kept this phase, and r²SCAN+rVV10 refined 17.", "r²SCAN+rVV10": {"a_A": 3.167, "c_A": 5.066, "c_over_a": 1.6, "mean_u": 0.3824, "least_and_most_buckling_of_a_column_A": [0.21, 0.67], "volume_per_cation_site_A3": 22.0, "by_element": {"Al": {"coordination": 3.8, "bond_A": 1.909, "bader_charge_e": 2.48}, "N": {"coordination": 4.0, "bond_A": 1.903, "bader_charge_e": -2.49}, "P": {"coordination": 4.2, "bond_A": 2.261, "bader_charge_e": -2.37}}}, "r²SCAN": {"a_A": 3.17, "c_A": 5.073}, "PBEsol": {"a_A": 3.174, "c_A": 5.076}, "LDA": {"a_A": 3.149, "c_A": 5.037}, "gap_eV": {"r²SCAN+rVV10": 4.01, "r²SCAN": 4.03, "PBEsol": 3.28, "LDA": 3.5, "HSE06": 4.62}, "lowest_sites_found": [{"what": "P", "bonded_sites": ["Al", "Al", "Al", "Al"]}, {"what": "P", "bonded_sites": ["Al", "Al", "Al", "Al"]}, {"what": "P", "bonded_sites": ["Al", "Al", "Al", "Al"]}, {"what": "P", "bonded_sites": ["Al", "Al", "Al", "Al"]}]}, "layered hexagonal (held flat)": {"r²SCAN+rVV10": {"a_A": 3.335, "c_A": 4.345, "c_over_a": 1.303, "mean_u": 0.5, "least_and_most_buckling_of_a_column_A": [0.0, 0.0], "volume_per_cation_site_A3": 20.92, "by_element": {"Al": {"coordination": 4.2, "bond_A": 1.961, "bader_charge_e": 2.51}, "N": {"coordination": 4.2, "bond_A": 1.948, "bader_charge_e": -2.51}, "P": {"coordination": 5.0, "bond_A": 2.202, "bader_charge_e": -2.47}}}, "r²SCAN": {"a_A": 3.337, "c_A": 4.355}, "PBEsol": {"a_A": 3.345, "c_A": 4.35}, "LDA": {"a_A": 3.322, "c_A": 4.304}, "gap_eV": {"r²SCAN+rVV10": 3.24, "r²SCAN": 3.25, "PBEsol": 2.63, "LDA": 2.67, "HSE06": 3.86}, "last_filled_and_first_empty_levels'_shifts_from_the_wurtzite_phase_eV": {"HSE06": [0.73, -0.03]}}, "rock salt": {"search": "PET-MAD relaxed 251 starts, of which 251 kept this phase, and r²SCAN+rVV10 refined 12.", "r²SCAN+rVV10": {"a_A": 4.148, "volume_per_cation_site_A3": 17.84, "by_element": {"Al": {"coordination": 5.4, "bond_A": 2.034, "bader_charge_e": 2.52}, "N": {"coordination": 5.6, "bond_A": 2.025, "bader_charge_e": -2.53}, "P": {"coordination": 6.0, "bond_A": 2.297, "bader_charge_e": -2.44}}}, "r²SCAN": {"a_A": 4.154}, "PBEsol": {"a_A": 4.156}, "LDA": {"a_A": 4.121}, "gap_eV": {"r²SCAN+rVV10": 2.3, "r²SCAN": 2.29, "PBEsol": 1.77, "LDA": 1.8, "HSE06": 2.77}, "last_filled_and_first_empty_levels'_shifts_from_the_wurtzite_phase_eV": {"HSE06": [1.56, -0.29]}, "lowest_sites_found": [{"what": "P", "bonded_sites": ["Al", "Al", "Al", "Al", "Al", "Al"]}, {"what": "P", "bonded_sites": ["Al", "Al", "Al", "Al", "Al", "Al"]}, {"what": "P", "bonded_sites": ["Al", "Al", "Al", "Al", "Al", "Al"]}, {"what": "P", "bonded_sites": ["Al", "Al", "Al", "Al", "Al", "Al"]}]}, "zinc blende": {"search": "PET-MAD relaxed 251 starts, of which 251 kept this phase, and r²SCAN+rVV10 refined 18.", "r²SCAN+rVV10": {"a_A": 4.451, "volume_per_cation_site_A3": 22.04, "by_element": {"Al": {"coordination": 3.8, "bond_A": 1.914, "bader_charge_e": 2.48}, "N": {"coordination": 4.0, "bond_A": 1.905, "bader_charge_e": -2.49}, "P": {"coordination": 4.0, "bond_A": 2.232, "bader_charge_e": -2.33}}}, "r²SCAN": {"a_A": 4.456}, "PBEsol": {"a_A": 4.46}, "LDA": {"a_A": 4.425}, "gap_eV": {"r²SCAN+rVV10": 2.02, "r²SCAN": 2.08, "PBEsol": 1.41, "LDA": 1.41, "HSE06": 2.5}, "last_filled_and_first_empty_levels'_shifts_from_the_wurtzite_phase_eV": {"HSE06": [0.63, -1.49]}, "lowest_sites_found": [{"what": "P", "bonded_sites": ["Al", "Al", "Al", "Al"]}, {"what": "P", "bonded_sites": ["Al", "Al", "Al", "Al"]}, {"what": "P", "bonded_sites": ["Al", "Al", "Al", "Al"]}, {"what": "P", "bonded_sites": ["Al", "Al", "Al", "Al"]}]}}, "r²SCAN+rVV10_structure_of_the_wurtzite_phase": {"cell_A": [[9.5, 0.0, 0.0], [0.0, 10.969, 0.0], [0.0, 0.0, 10.133]], "fractional_positions": {"Al": "0.0021 0.0035 0.0033; 0.1439 0.2636 0.0054; 0.0016 0.1726 0.2536; 0.1690 0.4149 0.2536; 0.0021 0.0036 0.5033; 0.1439 0.2636 0.5054; 0.0016 0.1726 0.7536; 0.1690 0.4149 0.7536; 0.9977 0.5018 0.0036; 0.1650 0.7440 0.0036; 0.0227 0.6531 0.2554; 0.1645 0.9131 0.2533; 0.9977 0.5018 0.5036; 0.1650 0.7440 0.5036; 0.0227 0.6531 0.7554; 0.1645 0.9131 0.7533; 0.3333 0.9699 0.0055; 0.5227 0.2636 0.0054; 0.3333 0.1627 0.2063; 0.4977 0.4149 0.2536; 0.3333 0.9699 0.5055; 0.5227 0.2636 0.5054; 0.3333 0.1627 0.7063; 0.4977 0.4149 0.7536; 0.3333 0.4996 0.0030; 0.5017 0.7440 0.0036; 0.3333 0.6649 0.2534; 0.5021 0.9131 0.2533; 0.3333 0.4996 0.5030; 0.5017 0.7440 0.5036; 0.3333 0.6649 0.7534; 0.5021 0.9131 0.7533; 0.6646 0.0036 0.0032; 0.8333 0.2517 0.0034; 0.6650 0.1727 0.2536; 0.8333 0.4170 0.2530; 0.6646 0.0036 0.5032; 0.8333 0.2517 0.5034; 0.6650 0.1727 0.7536; 0.8333 0.4170 0.7530; 0.6690 0.5018 0.0036; 0.8333 0.7540 0.9563; 0.6439 0.6530 0.2554; 0.8333 0.9467 0.2555; 0.6690 0.5018 0.5036; 0.8333 0.7540 0.4563; 0.6439 0.6530 0.7554; 0.8333 0.9467 0.7555", "N": "0.0065 0.0094 0.1927; 0.1615 0.2547 0.1894; 0.9938 0.1699 0.4419; 0.1634 0.4236 0.4420; 0.0065 0.0094 0.6927; 0.1615 0.2547 0.6894; 0.9938 0.1699 0.9419; 0.1634 0.4236 0.9420; 0.0033 0.4931 0.1920; 0.1729 0.7468 0.1919; 0.0052 0.6620 0.4394; 0.1601 0.9073 0.4427; 0.0033 0.4931 0.6920; 0.1729 0.7468 0.6919; 0.0052 0.6620 0.9394; 0.1601 0.9073 0.9427; 0.3333 0.9868 0.1901; 0.5051 0.2547 0.1893; 0.5033 0.4235 0.4420; 0.3333 0.9868 0.6901; 0.5051 0.2547 0.6893; 0.5033 0.4235 0.9420; 0.3333 0.4988 0.1935; 0.4938 0.7468 0.1919; 0.3333 0.6649 0.4431; 0.5066 0.9072 0.4427; 0.3333 0.4988 0.6935; 0.4938 0.7468 0.6919; 0.3333 0.6649 0.9431; 0.5066 0.9072 0.9427; 0.6601 0.0094 0.1927; 0.8333 0.2517 0.1930; 0.6729 0.1699 0.4419; 0.8333 0.4179 0.4435; 0.6601 0.0094 0.6927; 0.8333 0.2517 0.6930; 0.6729 0.1699 0.9419; 0.8333 0.4179 0.9435; 0.6634 0.4931 0.1920; 0.6615 0.6619 0.4394; 0.8333 0.9298 0.4401; 0.6634 0.4931 0.6920; 0.6615 0.6619 0.9394; 0.8333 0.9298 0.9401", "P": "0.3333 0.1628 0.4358; 0.3333 0.1628 0.9358; 0.8333 0.7539 0.1858; 0.8333 0.7539 0.6858"}}, "run_times": ["one phase's search with PET-MAD, and its r²SCAN+rVV10 relaxations in our DFT code, 6 runs (96 atoms): 599 to 2,668 s each on 8 vCPUs (AMD EPYC 9755, Intel Xeon).", "one route's r²SCAN+rVV10 relaxations and elastic bands in our DFT code, with starts and steps from PET-MAD (96 atoms): 473 s on 8 vCPUs (AMD EPYC 9755).", "r²SCAN+rVV10 single points in our DFT code, with a search for lower electronic states and Bader charges (96 atoms): 507 s on 8 vCPUs (AMD EPYC 9755).", "the phases, bands and saddle relaxed again in r²SCAN, in our DFT code, with steps from PET-MAD (96 atoms): 271 s on 8 vCPUs (AMD EPYC 9755).", "r²SCAN single points in our DFT code, with a search for lower electronic states (96 atoms): 90 s on 8 vCPUs (AMD EPYC 9755).", "the phases, bands and saddle relaxed again in PBEsol, in our DFT code, with steps from PET-MAD (96 atoms): 316 s on 8 vCPUs (AMD EPYC 9755).", "PBEsol single points in our DFT code, with a search for lower electronic states (96 atoms): 57 s on 8 vCPUs (Intel Xeon 6975P-C).", "the phases, bands and saddle relaxed again in LDA, in our DFT code, with steps from PET-MAD (96 atoms): 280 s on 8 vCPUs (AMD EPYC 9755).", "LDA single points in our DFT code, with a search for lower electronic states (96 atoms): 72 s on 8 vCPUs (AMD EPYC 9755).", "HSE06 single points in our DFT code, with a search for lower electronic states (96 atoms): 29 s on one H100."]}